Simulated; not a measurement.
{"series": "The ions of Mo(O)X3, in the gas", "what_changes": "the ligand X", "about": "These values are gathered from the members' own records, and the series may have further members that aren't given here. A pair of members is compared in the methods that have both. The methods disagree on it if two put it in opposite orders, each by more than any stated margin, and it's otherwise too close to tell if one is within that margin. Signs are counted likewise. A percentage is null where the mean size is within the margin. Agreement between methods doesn't show that they're right.", "quantities": [{"quantity": "the vertical ionisation energy, in eV", "methods_and_checks": ["Single points in PySCF, in a triple-zeta basis with diffuse functions (quadruple zeta for CCSD(T)), on ωB97X-D3(BJ) structures, with a shared spin–orbit shift and, unless the value is vertical, zero-point energy. A member may never have been made. The check that follows covers only the members that are marked as within it. On 24 measured vertical ionisation energies of transition metals' compounds (d⁰ and d¹⁰ halides and oxides, metallocenes and two carbonyls), ωB97M-V is off by a mean of 0.22 eV (2.3%), which passes the limit of 5% that was set beforehand, as do its trends."], "members": [{"member": "MoOF3 (X = F)", "note": "CCSD(T) is unsure, since its triples move it by 0.60 eV for this value.", "ωB97M-V": 9.92, "PBE0-D3(BJ)": 9.82, "r²SCAN-D4": 9.38, "B2GP-PLYP-D3(BJ)": 9.46, "CCSD(T)": 9.65}, {"member": "MoOCl3 (X = Cl)", "ωB97M-V": 9.19, "PBE0-D3(BJ)": 8.99, "r²SCAN-D4": 8.67, "B2GP-PLYP-D3(BJ)": 8.61, "CCSD(T)": 8.86}, {"member": "MoOBr3 (X = Br)", "note": "ωB97M-V is 0.40 eV from CCSD(T) for this value, so the main value is unsure.", "ωB97M-V": 8.87, "PBE0-D3(BJ)": 8.6, "r²SCAN-D4": 8.29, "B2GP-PLYP-D3(BJ)": 8.16, "CCSD(T)": 8.47}], "agreement": {"margin": 0.05, "all methods": {"on_each_member's_sign": {"agree": 3, "disagree": 0}, "on_each_pair's_order": {"agree": 3, "disagree": 0}}, "PBE0-D3(BJ) against ωB97M-V": {"on_each_member's_sign": {"agree": 3, "disagree": 0}, "on_each_pair's_order": {"agree": 3, "disagree": 0}, "mean_difference": -0.19, "mean_absolute_difference_as_percent_of_the_mean_size": 2.0, "mean_absolute_difference_in_changes_between_members_as_percent_of_their_mean_size": 16.2}, "r²SCAN-D4 against ωB97M-V": {"on_each_member's_sign": {"agree": 3, "disagree": 0}, "on_each_pair's_order": {"agree": 3, "disagree": 0}, "mean_difference": -0.547, "mean_absolute_difference_as_percent_of_the_mean_size": 5.9, "mean_absolute_difference_in_changes_between_members_as_percent_of_their_mean_size": 5.7}, "B2GP-PLYP-D3(BJ) against ωB97M-V": {"on_each_member's_sign": {"agree": 3, "disagree": 0}, "on_each_pair's_order": {"agree": 3, "disagree": 0}, "mean_difference": -0.583, "mean_absolute_difference_as_percent_of_the_mean_size": 6.3, "mean_absolute_difference_in_changes_between_members_as_percent_of_their_mean_size": 23.8}, "CCSD(T) against ωB97M-V": {"on_each_member's_sign": {"agree": 3, "disagree": 0}, "on_each_pair's_order": {"agree": 3, "disagree": 0}, "mean_difference": -0.333, "mean_absolute_difference_as_percent_of_the_mean_size": 3.6, "mean_absolute_difference_in_changes_between_members_as_percent_of_their_mean_size": 12.4}}}, {"quantity": "the adiabatic ionisation energy, in eV", "methods_and_checks": ["Single points in PySCF, in a triple-zeta basis with diffuse functions (quadruple zeta for CCSD(T)), on ωB97X-D3(BJ) structures, with a shared spin–orbit shift and, unless the value is vertical, zero-point energy. A member may never have been made. Each ion has the lowest form that any start reached. Other isomers weren't searched for, and may lie lower. The check that follows covers only the members that are marked as within it. On 23 measured adiabatic ionisation energies of transition metals' compounds (small oxides, carbonyls, Cp compounds and three monofluorides), ωB97M-V is off by a mean of 0.22 eV (2.9%), which passes the limit of 5% that was set beforehand, as do its trends."], "members": [{"member": "MoOF3 (X = F)", "ωB97M-V": 9.24, "PBE0-D3(BJ)": 9.12, "r²SCAN-D4": 8.84, "B2GP-PLYP-D3(BJ)": 8.94, "CCSD(T)": 9.08}, {"member": "MoOCl3 (X = Cl)", "ωB97M-V": 8.84, "PBE0-D3(BJ)": 8.66, "r²SCAN-D4": 8.43, "B2GP-PLYP-D3(BJ)": 8.4, "CCSD(T)": 8.62}, {"member": "MoOBr3 (X = Br)", "ωB97M-V": 8.58, "PBE0-D3(BJ)": 8.34, "r²SCAN-D4": 8.11, "B2GP-PLYP-D3(BJ)": 8.02, "CCSD(T)": 8.31}], "agreement": {"margin": 0.05, "all methods": {"on_each_member's_sign": {"agree": 3, "disagree": 0}, "on_each_pair's_order": {"agree": 3, "disagree": 0}}, "PBE0-D3(BJ) against ωB97M-V": {"on_each_member's_sign": {"agree": 3, "disagree": 0}, "on_each_pair's_order": {"agree": 3, "disagree": 0}, "mean_difference": -0.18, "mean_absolute_difference_as_percent_of_the_mean_size": 2.0, "mean_absolute_difference_in_changes_between_members_as_percent_of_their_mean_size": 18.2}, "r²SCAN-D4 against ωB97M-V": {"on_each_member's_sign": {"agree": 3, "disagree": 0}, "on_each_pair's_order": {"agree": 3, "disagree": 0}, "mean_difference": -0.427, "mean_absolute_difference_as_percent_of_the_mean_size": 4.8, "mean_absolute_difference_in_changes_between_members_as_percent_of_their_mean_size": 10.6}, "B2GP-PLYP-D3(BJ) against ωB97M-V": {"on_each_member's_sign": {"agree": 3, "disagree": 0}, "on_each_pair's_order": {"agree": 3, "disagree": 0}, "mean_difference": -0.433, "mean_absolute_difference_as_percent_of_the_mean_size": 4.9, "mean_absolute_difference_in_changes_between_members_as_percent_of_their_mean_size": 39.4}, "CCSD(T) against ωB97M-V": {"on_each_member's_sign": {"agree": 3, "disagree": 0}, "on_each_pair's_order": {"agree": 3, "disagree": 0}, "mean_difference": -0.217, "mean_absolute_difference_as_percent_of_the_mean_size": 2.4, "mean_absolute_difference_in_changes_between_members_as_percent_of_their_mean_size": 16.7}}}, {"quantity": "the adiabatic electron affinity, in eV", "methods_and_checks": ["Single points in PySCF, in a triple-zeta basis with diffuse functions (quadruple zeta for CCSD(T)), on ωB97X-D3(BJ) structures, with a shared spin–orbit shift and, unless the value is vertical, zero-point energy. A member may never have been made. Each ion has the lowest form that any start reached. Other isomers weren't searched for, and may lie lower. The check that follows covers only the members that are marked as within it. On 36 measured adiabatic electron affinities of transition metals' compounds (mostly oxides and carbonyls, with only two halides), ωB97M-V is off by a mean of 0.20 eV (9.8%), which passes the limit of 12% that was set beforehand, as do its trends."], "members": [{"member": "MoOF3 (X = F)", "ωB97M-V": 2.38, "PBE0-D3(BJ)": 2.26, "r²SCAN-D4": 2.12, "B2GP-PLYP-D3(BJ)": 2.2, "CCSD(T)": 2.33}, {"member": "MoOCl3 (X = Cl)", "ωB97M-V": 3.24, "PBE0-D3(BJ)": 3.02, "r²SCAN-D4": 2.81, "B2GP-PLYP-D3(BJ)": 2.9, "CCSD(T)": 3.07}, {"member": "MoOBr3 (X = Br)", "ωB97M-V": 3.38, "PBE0-D3(BJ)": 3.13, "r²SCAN-D4": 2.92, "B2GP-PLYP-D3(BJ)": 2.96, "CCSD(T)": 3.19}], "agreement": {"margin": 0.05, "all methods": {"on_each_member's_sign": {"agree": 3, "disagree": 0}, "on_each_pair's_order": {"agree": 3, "disagree": 0}}, "PBE0-D3(BJ) against ωB97M-V": {"on_each_member's_sign": {"agree": 3, "disagree": 0}, "on_each_pair's_order": {"agree": 3, "disagree": 0}, "mean_difference": -0.197, "mean_absolute_difference_as_percent_of_the_mean_size": 6.6, "mean_absolute_difference_in_changes_between_members_as_percent_of_their_mean_size": 13.0}, "r²SCAN-D4 against ωB97M-V": {"on_each_member's_sign": {"agree": 3, "disagree": 0}, "on_each_pair's_order": {"agree": 3, "disagree": 0}, "mean_difference": -0.383, "mean_absolute_difference_as_percent_of_the_mean_size": 12.8, "mean_absolute_difference_in_changes_between_members_as_percent_of_their_mean_size": 20.0}, "B2GP-PLYP-D3(BJ) against ωB97M-V": {"on_each_member's_sign": {"agree": 3, "disagree": 0}, "on_each_pair's_order": {"agree": 3, "disagree": 0}, "mean_difference": -0.313, "mean_absolute_difference_as_percent_of_the_mean_size": 10.4, "mean_absolute_difference_in_changes_between_members_as_percent_of_their_mean_size": 24.0}, "CCSD(T) against ωB97M-V": {"on_each_member's_sign": {"agree": 3, "disagree": 0}, "on_each_pair's_order": {"agree": 3, "disagree": 0}, "mean_difference": -0.137, "mean_absolute_difference_as_percent_of_the_mean_size": 4.6, "mean_absolute_difference_in_changes_between_members_as_percent_of_their_mean_size": 14.0}}}, {"quantity": "the peak of the total cross section for ionisation by electrons, in Å²", "methods_and_checks": ["The binary-encounter-Bethe (BEB) model, on PySCF's Hartree–Fock orbitals with its threshold moved to DFT's ionisation energy, or on G₀W₀'s levels from ωB97X-D3(BJ). Both have core potentials beyond Ne. On 1 measured peak cross section of a transition metal's compound, BEB on Hartree–Fock's levels is off by 0.30 Å² (2.0%), but that is too few to judge."], "members": [{"member": "MoOF3 (X = F)", "BEB on Hartree–Fock's levels": 7.41, "BEB on G₀W₀'s levels": 9.12}, {"member": "MoOCl3 (X = Cl)", "BEB on Hartree–Fock's levels": 13.4, "BEB on G₀W₀'s levels": 15.7}, {"member": "MoOBr3 (X = Br)", "BEB on Hartree–Fock's levels": 15.9, "BEB on G₀W₀'s levels": 18.4}], "agreement": {"BEB on G₀W₀'s levels against BEB on Hartree–Fock's levels": {"on_each_member's_sign": {"agree": 3, "disagree": 0}, "on_each_pair's_order": {"agree": 3, "disagree": 0}, "mean_difference": 2.17, "mean_absolute_difference_as_percent_of_the_mean_size": 17.7, "mean_absolute_difference_in_changes_between_members_as_percent_of_their_mean_size": 9.3}}}, {"quantity": "the mean static electronic polarisability, in Å³", "methods_and_checks": ["ωB97M-V without its VV10 term, in PySCF, with all electrons in x2c-TZVPPall and diffuse functions. The polarisability is the electronic part alone, from the dipole in small static fields. The check that follows covers only the members that are marked as within it. On 16 measured polarisabilities (of hydrides, halides, three metallocenes and OsO4), ωB97M-V is off by a mean of 0.31 Å³ (3.6%), which passes the limit of 6% that was set beforehand, as do its trends."], "members": [{"member": "MoOF3 (X = F)", "ωB97M-V": 5.9}, {"member": "MoOCl3 (X = Cl)", "ωB97M-V": 12.9}, {"member": "MoOBr3 (X = Br)", "ωB97M-V": 16.6}]}]}